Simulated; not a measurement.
{"formula": "C8H8FNO", "space_group": "Cc", "property": "band gap", "method": {"name": "HSE06, without phonons or spin–orbit coupling, but for the values that name the coupling", "program": "dft", "known_error": "In our tests on crystals of molecules or rare-gas atoms, HSE06's gap was 2 to 4.6 eV narrower than our G₀W₀'s and 3.8 narrower than one measured band gap, though 0.3 above one edge of absorption."}, "notes": ["Coordinates of k are in the reciprocal axes of the conventional cell."], "structure": {"cell": {"a": 4.494, "b": 16.937, "c": 9.427, "beta": 94.32}, "sites": [["C", "4a", 0, 0.012, 0], ["C", "4a", 0.07, 0.3821, 0.0729], ["C", "4a", 0.0653, 0.3518, 0.822], ["C", "4a", 0.172, 0.3973, 0.939], ["C", "4a", 0.2113, 0.0678, 0.9356], ["C", "4a", 0.2627, 0.2216, 0.4709], ["C", "4a", 0.3628, 0.1778, 0.5884], ["C", "4a", 0.3599, 0.208, 0.3373], ["H", "4a", 0.1186, 0.1274, 0.9388], ["H", "4a", 0.1516, 0.417, 0.1635], ["H", "4a", 0.1456, 0.3637, 0.7186], ["H", "4a", 0.2524, 0.0527, 0.8265], ["H", "4a", 0.2796, 0.1902, 0.691], ["H", "4a", 0.2752, 0.2429, 0.2468], ["H", "4a", 0.4206, 0.0683, 1.0022], ["H", "4a", 0.4377, 0.4579, 0.8092], ["O", "4a", 0.4386, 0.481, 0.6249], ["N", "4a", 0.3805, 0.4557, 0.9117], ["F", "4a", 0.0607, 0.2797, 0.4866]], "relaxed_in": "r²SCAN+rVV10", "starting_structure": "a measured one from the Crystallography Open Database"}, "values": {"band_gap_eV": 4.02, "gap_type": "indirect", "valence_top_at": "zone-boundary point k = (0.5, 0.5, 0)", "conduction_bottom_at": "zone-boundary point k = (0, 1, 0)", "least_direct_gap_eV": 4.54, "least_direct_gap_at": "zone-boundary point k = (0.5, 0.5, −0.5)", "band_gap_with_spin_orbit_eV": 4.02}, "ground_state": {"method": "r²SCAN+rVV10", "program": "dft", "energy_above_hull_meV_per_atom": 216, "band_gap_eV": 3.24, "magnetic_order": "none"}, "notes_on_the_results": {"notes": ["Spin–orbit coupling doesn't change the gap in r²SCAN on this structure, and so is taken not to change HSE06's."]}, "run_times": {"this_property": ["HSE06 single point with band energies (38 atoms, 20 k-points, bands at 6 k-points): 33 s on 16 vCPUs (AMD EPYC).", "r²SCAN single point, 2 runs (38 atoms): 8 s (45 k-points) and 11 s (108 k-points) on 16 vCPUs (AMD EPYC).", "r²SCAN single point with band energies, 2 runs (38 atoms, 45 k-points): 12 s (bands at 39 k-points) and 15 s (bands at 70 k-points) on 16 vCPUs (AMD EPYC).", "r²SCAN+SOC single point with band energies (38 atoms, 45 k-points, with a search for the band edges over many further k-points): 49 s on 16 vCPUs (AMD EPYC).", "Together these used 34 vCPU-minutes.", "Of these, the runs added for a study of the band edges with spin–orbit coupling (methods run: r²SCAN, r²SCAN+SOC) used 25 vCPU-minutes.", "A calculation may also rest on runs that weren't added for it."]}}